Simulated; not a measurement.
{"what": "The passage of one Pt atom through monolayer 1H-WSe₂ with one W vacancy.", "series": ["Metals through monolayer 1H-WSe₂ with one W vacancy (the metal changes)", "Pt through openings in monolayer 1H-WSe₂ (the opening changes)", "Pt through sheets with one metal vacancy (the sheet changes)"], "method": "Plane-wave PAW DFT in our DFT code, with a smooth cutoff about 570 eV, Gaussian smearing of 0.01 eV, a dipole correction and a search for lower electronic states at each minimum and top. Structures, and every value that names no other method, are from r²SCAN+rVV10 on Γ alone, at its own lattice constant. The values of HSE06+rVV10, rev-vdW-DF2, RPBE are single points at those structures, and not their own minima or saddles. HSE06's rVV10 has our DFT code's own fitted damping. RPBE has no dispersion. Each value under energies includes the change that r²SCAN+rVV10 gave on a Γ-centred 3×3 k-mesh. The periodic cell is neutral, with one guest, and the sheet free-standing, with no substrate, metal film or field. Energies are static, with no zero-point or thermal terms, and with collinear spin and no spin–orbit coupling.", "search": "The learned potential PET-MAD-S 1.6 proposed the structures: it dropped the atom on up to ten spots of each face (or of one, where they're alike) and put it at 16 random places in the sheet, all within 2.5 Å of the defect's middle, and relaxed 1 way through, of which 1 had its minima relaxed in DFT. The minima and tops given here were then relaxed in r²SCAN+rVV10, with every atom free and the cell fixed, the tops by a climbing elastic band. The atom was also dropped into the widest channel, and straight over the potential's best landing, in r²SCAN+rVV10 itself. The path is the lowest over all those hops, which may be joined through copies by symmetry. Hops that looked far lower than the highest weren't climbed. No path was tried on which the atom stays behind in place of one of the sheet's, so a lower route may exist.", "lab_check": "The barriers are unchecked, as we found no measured one for a metal's passage through a known opening. Against related measurements, mostly on supported sheets or bulk crystals, r²SCAN+rVV10 missed two of our marks. Taking a top under the free atom's energy plus 0.3 eV as passable, it gave 4 of 5 reported outcomes (3 of them inferred with DFT's help), but not the only one that was blocked, Au at bilayer silica. For K on graphene it gave a binding 46% (0.46 eV) stronger, and a height just over 7% lower, than those on graphite, against marks of 25% and 7%. It met our marks on 6 bond lengths in graphene's holes (1.2% off on average; 4 are EXAFS fits of N-doped carbon powders) and on adatoms' sites and magnetism (5 of 6 right, but not Co's site).", "known_errors": "The search can miss a lower path or minimum. A second one, with other random starts and twice the effort, moved 5 of 58 random cases' barriers by over 0.1 eV: one down by 0.4 eV (53%), and four up by 8 to 14%. Another learned potential led DFT to a barrier over 0.1 eV lower in 2 of 27 (by 4 to 5%), and to such a deeper minimum in 1 of 28 (by 7% of its binding). Cells about twice as large moved 10 barriers by 0.05 eV on average (1.5% of their mean, but 45% of the smallest), and their binding energies by up to 7%, though the cases that depend most on the k-mesh weren't among them. In 4 cases VASP, on the same structures, differed by up to 0.02 eV in the barrier (at most 8%) and up to 0.13 eV in the binding energy (29% of that one).", "definitions": "A minimum counts if the guest has pulled none of the sheet's atoms from its place and lies within 3.3 Å of the defect's axis, or else only where no other was found. A landing is the lowest such one that an atom dropped from that side relaxed into, which can lie within the sheet, or at which the proposed paths stopped at over 2.2 Å from the middle on that side, if the way from there has the same top. A barrier is the path's top over that landing, so it leaves out the energy to get away again afterwards. The binding energy is the free atom's and the empty sheet's, less that of the deepest minimum that counts, which needn't lie on the path. A height is over the sheet's middle plane, as that lies about the atom. The solid metal is fcc Pt.", "empty_sheet": {"cell": "W26Se54", "unstrained_lattice_constant_A": 3.299, "faces_are_alike": false, "widest_straight_channel_radius_to_the_nuclei_A": 1.87, "cell_moment_muB": {"r²SCAN+rVV10": 0.0, "HSE06+rVV10": 0.0, "rev-vdW-DF2": 0.0, "RPBE": 0.0}, "highest_filled_and_lowest_empty_level_from_the_upper_vacuum_eV": {"r²SCAN+rVV10": [-5.15, -4.73], "HSE06+rVV10": [-5.41, -4.64]}, "about": "This is the lowest form that was found from starts near the plain cut. One whose atoms have hopped to other sites could be lower.", "largest_move_as_the_opening_relaxed_A": 0.28}, "free_atom_moment_muB": {"r²SCAN+rVV10": 2.0, "HSE06+rVV10": 2.0, "rev-vdW-DF2": 2.0, "RPBE": 2.0}, "outcome": "In r²SCAN+rVV10 the opening holds the atom 5.4 eV more tightly than the perfect sheet does, so getting away costs more than passing.", "energies": {"barrier_from_above_eV": {"r²SCAN+rVV10": 0.13, "HSE06+rVV10": 0.15, "rev-vdW-DF2": 0.11, "RPBE": 0.12}, "barrier_from_below_eV": {"r²SCAN+rVV10": 0.13, "HSE06+rVV10": 0.15, "rev-vdW-DF2": 0.11, "RPBE": 0.12}, "binding_energy_eV": {"r²SCAN+rVV10": 8.11, "HSE06+rVV10": 8.35, "rev-vdW-DF2": 7.61, "RPBE": 6.41}, "top_over_the_free_atom_eV": {"r²SCAN+rVV10": -7.98, "HSE06+rVV10": -8.2, "rev-vdW-DF2": -7.51, "RPBE": -6.3}, "deepest_minimum_over_the_solid_metal_eV": {"r²SCAN+rVV10": -2.0}, "top_over_the_solid_metal_eV": {"r²SCAN+rVV10": -1.87}, "deepest_minimum_over_an_adatom_on_the_perfect_sheet_eV": {"r²SCAN+rVV10": -5.43, "HSE06+rVV10": -5.77, "rev-vdW-DF2": -4.95, "RPBE": -4.67}, "top_over_an_adatom_on_the_perfect_sheet_eV": {"r²SCAN+rVV10": -5.3, "HSE06+rVV10": -5.62, "rev-vdW-DF2": -4.84, "RPBE": -4.56}}, "agreement": {"barrier_from_above": "The 4 functionals span 0.04 eV (31% of r²SCAN+rVV10's value), and agree on the sign.", "binding_energy": "The 4 functionals span 1.94 eV (24% of r²SCAN+rVV10's value), and agree on the sign.", "top_over_the_free_atom": "The 4 functionals span 1.90 eV (24% of r²SCAN+rVV10's value), and agree on the sign."}, "landing_from_above": {"height_A": 0.22, "nearest_neighbours_A": {"Se": [2.44, 2.44, 2.45, 2.46, 2.65], "W": [2.84, 2.84]}, "guest_hirshfeld_moment_muB": 0.0, "guest_bader_charge_e": -0.05, "largest_move_of_a_sheet_atom_A": 0.6, "cell_moment_muB": {"r²SCAN+rVV10": 0.0, "HSE06+rVV10": 0.0, "rev-vdW-DF2": 0.0, "RPBE": 0.0}, "highest_filled_and_lowest_empty_level_from_the_upper_vacuum_eV": {"r²SCAN+rVV10": [-4.96, -4.37], "HSE06+rVV10": [-5.22, -4.21]}}, "landing_from_below": {"height_A": -0.22, "nearest_neighbours_A": {"Se": [2.44, 2.44, 2.46, 2.46, 2.65], "W": [2.84, 2.84]}, "guest_hirshfeld_moment_muB": 0.0, "guest_bader_charge_e": -0.06, "largest_move_of_a_sheet_atom_A": 0.12, "cell_moment_muB": {"r²SCAN+rVV10": 0.0, "HSE06+rVV10": 0.0, "rev-vdW-DF2": 0.0, "RPBE": 0.0}, "highest_filled_and_lowest_empty_level_from_the_upper_vacuum_eV": {"r²SCAN+rVV10": [-5.0, -4.41], "HSE06+rVV10": [-5.27, -4.25]}}, "top_of_the_path": {"height_A": 0.0, "nearest_neighbours_A": {"Se": [2.44, 2.44, 2.44, 2.44], "W": [2.8, 2.8]}, "guest_hirshfeld_moment_muB": 0.0, "guest_bader_charge_e": -0.04, "largest_move_of_a_sheet_atom_A": 0.28, "cell_moment_muB": {"r²SCAN+rVV10": 0.0, "HSE06+rVV10": 0.0, "rev-vdW-DF2": 0.0, "RPBE": 0.0}, "highest_filled_and_lowest_empty_level_from_the_upper_vacuum_eV": {"r²SCAN+rVV10": [-4.98, -4.4], "HSE06+rVV10": [-5.25, -4.25]}, "energy_of_bending_the_sheet_alone_eV": 0.34}, "path": {"about": "From above to below, in r²SCAN+rVV10, without the finer mesh. Energies count from the landing from above, and the images' include the smearing's entropy.", "steps": [{"minimum_eV": 0.0, "height_A": 0.22, "nearest_neighbours_A": {"Se": [2.44, 2.44, 2.45, 2.46, 2.65], "W": [2.84, 2.84]}}, {"hop": "climbed", "top_eV": 0.12, "images_height_A": [0.22, 0.13, 0.0, -0.13, -0.22], "images_eV": [0.0, 0.06, 0.12, 0.06, 0.0], "images_cell_moment_muB": [0.0, 0.0, 0.0, 0.0, 0.0]}, {"minimum_eV": 0.0, "height_A": -0.22, "nearest_neighbours_A": {"Se": [2.44, 2.44, 2.46, 2.46, 2.65], "W": [2.84, 2.84]}}], "crosses_this_far_from_the_axis_A": 0.7, "higher_paths_tops_eV": [0.74]}, "structures": {"about": "Cartesian positions in Å, from r²SCAN+rVV10, of the guest and of 24 of the sheet's atoms about its way.", "cell": [[14.846, 8.572, 0.0], [-14.846, 8.572, 0.0], [0.0, 0.0, 17.0]], "empty": ["W 3.34 -0.06 0.00", "Se 4.99 -0.98 1.66", "Se -3.28 1.87 1.69", "Se -3.23 1.89 -1.60", "Se 1.62 -0.92 1.52", "Se 1.77 -1.02 -1.77", "W -1.61 2.90 0.11", "Se 0.00 2.09 1.87", "Se 0.00 1.78 -1.42", "W 1.61 2.90 0.11", "Se 3.28 1.87 1.69", "Se 3.23 1.90 -1.60", "W -1.73 -2.85 -0.11", "Se 0.00 -3.72 1.54", "Se 0.00 -3.79 -1.74", "W 1.73 -2.85 -0.12", "Se 3.31 -3.81 1.62", "Se 3.37 -3.86 -1.72", "Se -3.31 -3.81 1.62", "Se -3.37 -3.86 -1.72", "Se -4.99 -0.96 -1.69", "W -3.34 -0.06 0.00", "Se -1.63 -0.92 1.52", "Se -1.76 -1.02 -1.76"], "landing_from_above": ["Pt 0.00 -0.66 0.27", "W 3.43 0.01 0.04", "Se 5.02 -0.97 1.71", "Se -3.27 1.95 1.62", "Se -3.33 1.88 -1.70", "Se 1.85 -1.02 1.81", "Se 1.68 -0.92 -1.50", "W -1.66 2.92 -0.14", "Se 0.00 1.75 1.37", "Se 0.00 2.10 -1.87", "W 1.66 2.92 -0.14", "Se 3.27 1.95 1.62", "Se 3.33 1.88 -1.70", "W -1.75 -2.90 0.10", "Se 0.00 -3.83 1.73", "Se 0.00 -3.77 -1.56", "W 1.75 -2.90 0.10", "Se 3.37 -3.87 1.74", "Se 3.31 -3.82 -1.63", "Se -3.37 -3.87 1.74", "Se -3.31 -3.82 -1.63", "Se -4.98 -0.99 -1.67", "W -3.43 0.01 0.04", "Se -1.85 -1.02 1.81", "Se -1.68 -0.92 -1.50"], "landing_from_below": ["Pt 0.00 -0.66 -0.27", "W 3.43 0.01 -0.04", "Se 4.98 -0.99 1.67", "Se -3.33 1.88 1.70", "Se -3.26 1.95 -1.62", "Se 1.68 -0.92 1.50", "Se 1.85 -1.02 -1.81", "W -1.66 2.92 0.14", "Se 0.00 2.10 1.87", "Se 0.00 1.75 -1.37", "W 1.66 2.92 0.14", "Se 3.33 1.88 1.70", "Se 3.26 1.95 -1.62", "W -1.75 -2.90 -0.10", "Se 0.00 -3.77 1.56", "Se 0.00 -3.84 -1.73", "W 1.75 -2.90 -0.10", "Se 3.31 -3.82 1.63", "Se 3.37 -3.87 -1.74", "Se -3.31 -3.82 1.63", "Se -3.37 -3.87 -1.74", "Se -5.02 -0.97 -1.72", "W -3.43 0.01 -0.04", "Se -1.68 -0.92 1.50", "Se -1.85 -1.02 -1.81"], "top_of_the_path": ["Pt 0.00 -0.71 0.00", "W 3.42 0.02 0.00", "Se 5.00 -0.98 1.69", "Se -3.30 1.92 1.66", "Se -3.30 1.92 -1.66", "Se 1.77 -0.98 1.67", "Se 1.77 -0.98 -1.67", "W -1.65 2.91 0.00", "Se 0.00 1.95 1.65", "Se 0.00 1.95 -1.65", "W 1.65 2.91 0.00", "Se 3.30 1.92 1.66", "Se 3.30 1.92 -1.66", "W -1.76 -2.89 0.00", "Se 0.00 -3.81 1.64", "Se 0.00 -3.81 -1.64", "W 1.76 -2.89 0.00", "Se 3.34 -3.85 1.69", "Se 3.34 -3.85 -1.69", "Se -3.34 -3.85 1.69", "Se -3.34 -3.85 -1.69", "Se -5.00 -0.98 -1.69", "W -3.42 0.02 0.00", "Se -1.77 -0.98 1.67", "Se -1.77 -0.98 -1.67"]}, "run_times": ["relaxation with r²SCAN+rVV10 in our DFT code (3 atoms): 8 s on 8 vCPUs (AMD EPYC).", "starting structures, relaxed by the learned potential PET-MAD-S 1.6 (80 atoms): 45 s on 4 vCPUs (AMD EPYC).", "r²SCAN+rVV10 relaxations in our DFT code, with searches for lower electronic states, 29 runs (80 to 81 atoms): 159 to 1,804 s each on 16 vCPUs (AMD EPYC, Intel Xeon).", "a search for resting places and paths, by the learned potential PET-MAD-S 1.6 (81 atoms): 267 s on 8 vCPUs (AMD EPYC).", "r²SCAN+rVV10 climbing elastic band in our DFT code, with a search for lower electronic states at its top, 3 runs (81 atoms): 1,538 to 3,212 s each on 16 vCPUs (AMD EPYC).", "single points in our DFT code, with searches for lower electronic states, by r²SCAN+rVV10, rev-vdW-DF2, RPBE, 5 runs (1 to 81 atoms): 229 to 3,788 s each on 16 vCPUs (AMD EPYC, Intel Xeon).", "HSE06+rVV10 single point in our DFT code, started from r²SCAN+rVV10's, with searches for lower electronic states, 5 runs (1 to 81 atoms): 45 to 78 s each on one H200.", "single points in our DFT code, with searches for lower electronic states, by r²SCAN+rVV10 (80 atoms): 900 s on 16 vCPUs (AMD EPYC).", "r²SCAN+rVV10 relaxation of the solid metal in our DFT code (1 atoms): 10 s on 8 vCPUs (AMD EPYC)."]}